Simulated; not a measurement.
{"formula": "BaAlH5", "space_group": "Pna2_1", "property": "Bader charges", "method": {"name": "r²SCAN, with Bader's analysis of the density", "program": "our DFT code", "known_error": "In our tests on over 100 crystals, our DFT code's and VASP's mean charges of an element differed by 0.01 e in the median, and by about 0.3 e at most, in perchlorates, where our DFT code's match a calculation with all the electrons."}, "notes": ["Sites are numbered by element in the order of the structure's list, and are given only where an element's atoms differ by 0.05 e or more.", "A Bader charge is not an oxidation state: in a salt it's usually smaller, and in an alloy it also counts how the atoms share the space.", "Our own script averages the atoms' charges, and gives any maximum of the density on a bond between two like atoms of a non-metal or metalloid to those atoms.", "The remaining notes are on the crystal's structure and ground state.", "The gap in r²SCAN is typically 20 to 30% too narrow, by our tests."], "structure": {"cell": {"a": 9.171, "b": 7.039, "c": 5.084}, "sites": [["Ba", "4a", 0.1864, 0.1549, 0], ["Al", "4a", 0.0409, 0.6535, 0.0264], ["H", "4a", 0.0078, 0.5524, 0.3473], ["H", "4a", 0.0781, 0.7865, 0.7534], ["H", "4a", 0.0843, 0.8421, 0.2308], ["H", "4a", 0.1406, 0.3038, 0.5219], ["H", "4a", 0.2062, 0.5436, 0.0408]], "relaxed_in": "r²SCAN", "starting_structure": "a calculated one from the Materials Project"}, "values": {"mean_charges_e": {"Ba": 1.51, "Al": 2.34, "H": -0.77}, "charges_of_unlike_sites_e": {"H1": -0.81, "H2": -0.77, "H3": -0.76, "H4": -0.75, "H5": -0.76}, "mean_basin_volumes_Å3": {"Ba": 25.5, "Al": 4.5, "H": 10.4}}, "ground_state": {"method": "r²SCAN", "program": "our DFT code", "energy_above_hull_meV_per_atom": 0, "magnetic_order": "none"}, "run_times": {"this_property": ["Our DFT code, r²SCAN single point with Bader charges (28 atoms, 120 k-points): 13 s on 16 vCPUs (AMD EPYC)."]}}